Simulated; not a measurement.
{"formula": "Zr2FeCo3", "space_group": "P6_3/mmc", "property": "electric field gradients and quadrupole couplings", "method": {"name": "r²SCAN", "program": "dft", "known_error": "In our tests on 74 crystals, none a known magnet or with a U, 83 quadrupole couplings lay typically 10% from the measured ones, but small ones can be far off, and in four salts with nearly degenerate d orbitals Fe's Mössbauer splittings were mostly 1.6 to 3 times too large."}, "notes": ["The gradients are for atoms at rest. Vzz is the tensor's principal value of largest size. A coupling is the size of eQVzz/h, for the isotope's tabulated quadrupole moment Q (Stone, IAEA, INDC(NDS)-0833, 2021).", "The remaining notes are on the crystal's structure and ground state.", "r²SCAN puts the magnetic metals Cr, Fe and Co too low in energy beside many of their compounds, so one that has been made can seem unstable, most of all where that element is among its competing phases.", "r²SCAN can give a metal moments that are too large, or that the real one lacks, and can choose the wrong order."], "caution": "Some of these results are doubtful; see the notes after them.", "values": {"sites": {"Zr": {"Vzz_1e21_V_per_m2": 2.31, "asymmetry": 0.06, "isotope": "91Zr", "quadrupole_coupling_size_MHz": 9.82, "highest_NQR_line_MHz": 2.94}, "Fe": {"Vzz_1e21_V_per_m2": -3.54, "asymmetry": 0.24}, "Co": {"Vzz_1e21_V_per_m2": 2.48, "asymmetry": 0.91, "Vzz_axis": "at right angles to c", "isotope": "59Co", "quadrupole_coupling_size_MHz": 25.2, "highest_NQR_line_MHz": 4.92}}}, "structure": {"cell": {"a": 5.033, "c": 7.783}, "sites": [["Zr", "4f", "1/3", "2/3", 0.0569], ["Fe", "2a", 0, 0, 0], ["Co", "6h", 0.8315, 0.663, 0.25]], "relaxed_in": "r²SCAN", "starting_structure": "a calculated one from the Alexandria database"}, "ground_state": {"method": "r²SCAN", "program": "dft", "energy_above_hull_meV_per_atom": 64, "magnetic_order": "antiferromagnetic"}, "notes_on_the_results": {"notes": ["By Löwdin's projections, Co's d orbitals hold 7.78 electrons, and dxy + dx²−y² − (dxz + dyz)/2 − dz² is +0.04, with z along the axis of Vzz. These counts move charge from anions to cations, so they compare only between sites with like neighbours, and to about 0.03 electron. A positive imbalance makes Vzz more positive, but uneven p orbitals, which aren't counted, often outweigh it.", "At Zr and Fe, a coarser mesh of k-points may change the gradient by up to a quarter, or by 0.04 × 10²¹ V/m² where it is small.", "The gradients are those of the magnetic state, whose order, uneven filling of the orbitals or slight distortion can give a site a gradient or an asymmetry that the structure's symmetry forbids. Where it makes a site's atoms differ, the largest is given. Vzz runs from +1.21 to +2.48 at Co. An NQR line leaves out the hyperfine field of that order, which would split it.", "Where the asymmetry is near 1, Vzz's sign and axis say little.", "The remaining notes are on the crystal's structure and ground state.", "In its magnetic order, a distortion strains the crystal by up to 1.2% and shifts atoms by up to 0.01 Å, which is averaged out in the structure that is given."]}, "run_times": {"this_property": ["r²SCAN single point with electric field gradients, 2 runs (24 atoms, spin-polarised): 76 s (280 k-points) and 2.2 min (540 k-points) on 16 vCPUs (AMD EPYC).", "r²SCAN single point (24 atoms, 350 k-points, spin-polarised): 1.8 min on 16 vCPUs (AMD EPYC).", "Together these used 85 vCPU-minutes."]}}